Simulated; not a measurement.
{"formula": "Ag3HfF8", "space_group": "Pm-3m", "property": "lattice thermal conductivity", "of": {"temperature_K": 300}, "method": {"name": "harmonic phonons by finite displacements in r²SCAN", "program": "Our DFT code for the forces and phonopy 4.13 for the interpolation, with our own scripts for the force constants and sums", "known_error": "In our tests of r²SCAN, 11 of 136 crystals with a measured structure had an imaginary mode, and in 7 crystals whose lowest mode was at 20i to 73i cm⁻¹, VASP's lay within 9 cm⁻¹ of it."}, "notes": ["The electrons are smeared by 0.15 eV, which weakens any anomaly that comes from the Fermi surface.", "The k-points can move a metal's low modes far: in our tests a denser mesh raised one by half in one metal, and made a large imaginary one real in another.", "The spectrum is that of this magnetic state, and weak moments that the real metal lacks could hide an instability.", "The values leave out spin–orbit coupling.", "The remaining notes are on the crystal's structure and ground state.", "Without a U, r²SCAN can turn an insulating oxide or halide with moments into a metal.", "r²SCAN can give a metal moments that are too large, or that the real one lacks, and can choose the wrong order."], "caution": "Some of these results are doubtful; see the notes after them.", "structure": {"cell": {"a": 5.439}, "sites": [["Ag", "3c", 0, 0.5, 0.5], ["Hf", "1a", 0, 0, 0], ["F", "8g", 0.2258, 0.2258, 0.2258]], "relaxed_in": "r²SCAN", "starting_structure": "a calculated one from the Alexandria database"}, "values": {"conductivity_W_per_m_K": null}, "ground_state": {"method": "r²SCAN", "program": "our DFT code", "energy_above_hull_meV_per_atom": 63, "magnetic_order": "ferromagnetic"}, "notes_on_the_results": {"notes": ["No conductivity was calculated, since the Boltzmann equation needs every phonon to be real.", "The imaginary modes weren't calculated again with more k-points, although too few can make one where the bands are steep.", "There are imaginary modes at 4 of the 4 wavevectors that were calculated. The lowest calculated mode is 207i cm⁻¹ at X. It has 100% of its kinetic energy on F, and moves the atoms mostly along the wavevector. F moves furthest. So in r²SCAN the crystal would distort at 0 K, but that functional can invent such a mode in a magnetic metal. In our test it gave a stable ferromagnet (hcp Co) a mode of about 250i cm⁻¹ in two codes, where PBEsol has a real one at 266 cm⁻¹. But 14% of the modes in its spectrum are imaginary, against 1% in that test.", "The remaining notes are on the crystal's structure and ground state.", "The Ag ions lie on a symmetry axis and, by a rough count from the net moment, may have their d level partly filled. Uniform strains that split it led to no clearly lower state, but no run started from a Jahn–Teller distortion that alternates from ion to ion. So r²SCAN could have missed a gap that needs such a distortion, or an order of the orbitals or charges.", "The ground state's Fermi level lies about 0.1 eV below a gap of about 3.1 eV, with 1 hole between them for every 12 atoms."]}, "run_times": {"this_property": ["Our DFT code, r²SCAN single point (12 atoms, 432 k-points, spin-polarised): 23 s on 4 vCPUs (Intel Xeon).", "Our DFT code, r²SCAN single point, 13 runs (spin-polarised): from 51 s (12 atoms, 432 k-points) to 2.3 min (24 atoms, 6×6×6 k-mesh) on 16 vCPUs, summing to 21 min.", "phonopy, phonon spectrum and thermal properties from given force constants (12 atoms): 1 s on 4 vCPUs (AMD EPYC).", "phonopy, phonon density of states from given force constants (12 atoms): 1 s on 4 vCPUs (AMD EPYC).", "Together these used 5.6 vCPU-hours."]}}